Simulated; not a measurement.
{"fragment": "Rh(C2H4)(CO)2", "formula": "RhC4H4O2", "face": "RhAl(110)", "about": "Part of a network of reactions for the thermal atomic layer deposition of RhAl on itself. The slab was cut from the crystal at rev-vdW-DF2's lattice (a = 2.990 Å), and is 6.4 Å thick, with its lowest 50% of atoms held and Al and Rh outermost. In rev-vdW-DF2 it had the lowest surface energy of 8 endings of 5 low-index faces that aren't polar, each in its smallest cell, at chemical potentials midway between those of the film's equilibria with its two neighbouring solids. In rev-vdW-DF2's tests of this slab with Cl, CO and an adatom, a finer k-mesh than the energies' moved an energy of adsorption by up to 0.04 eV (2.3%), a wider cell (where the site was the same) by 0.009 eV (0.5%), and more held layers by 0.06 eV (3.7%), where the percentages are of those energies' mean size.", "method": "Plane-wave PAW DFT. rev-vdW-DF2 made the structures and vibrations, from starts that learned potentials proposed, and r²SCAN+rVV10, optB88-vdW and RPBE are single points on those structures. optB88-vdW is close kin to rev-vdW-DF2, so their agreement shows little, and RPBE has no dispersion, so it binds large fragments too weakly. A star marks what is adsorbed. Each fragment is alone in its cell on a clean face, where a film that grows is crowded and rough. Energies are electronic, with no zero-point energy unless they say so. The slab is Al32Rh32, with its lowest 32 atoms held, in a cell of 1.01 nm² by 25 Å, with a dipole correction. Its k-mesh is 2×2 shifted for structures and 3×3 for energies, which are extrapolated from a Gaussian smearing of 0.2 eV. Each energy had a search for lower electronic states. rev-vdW-DF2's also tested for a magnet, and the other methods have spin only where it found one. Free molecules and solids were relaxed in rev-vdW-DF2 too, in cells and meshes of their own, and each method has one cutoff for them and the slab. Atoms count as bonded within 1.22 times the sum of their covalent radii plus 0.1 Å, and hollows of different stacking aren't told apart. Wavenumbers are with the slab held still, so by the reduced mass the stretch of a bond to one of its atoms is too low, by up to about half where that atom is much the lighter.", "search": "The learned potential PET-MAD relaxed 112 starts, which were made by docking it at random sites. It then tried 96 changes to the lowest. Another learned potential relaxed 144 more starts. DFT relaxed 5 of the proposed structures.", "known_errors": ["Against 9 binding energies of H, O and small molecules on Ru, Rh and Ir, derived from measurements, the mean absolute error was 0.33 eV (29% of the mean size) in rev-vdW-DF2, 0.49 (43%) in r²SCAN+rVV10, 0.33 (29%) in optB88-vdW and 0.29 (25%) in RPBE. In rev-vdW-DF2, all of them were too strong. RPBE's error is mostly that of NH₃ and two alkanes, which it binds too weakly or not at all. In rev-vdW-DF2, 7 differences between them of over 0.2 eV (0.61 on average) were 25% off, and 100% had the right sign. So rev-vdW-DF2 missed our pass mark (0.2 eV and 25%, with differences under 50% off and 85% right in sign). Trends between faces are barely tested. No measured case had a halogen, a precursor or a large ligand, or was on Mo or a compound.", "In all 26 whole reactions that were checked against tabulated enthalpies (of metal halides, carbonyls and RuO₄), all four methods put the way from the gaseous precursor to the film too far uphill, by a mean 1.6 to 1.9 eV a molecule (47% to 57% of the mean size). Their spread doesn't show this error, and how it's shared among the steps is unknown.", "A random 75 early fragments were searched again, about three times as hard and from another seed. In rev-vdW-DF2 that found a state over 0.1 eV lower (3% of a mean formation energy) in 6 of them, by at most 0.8 eV. The larger ones among them had had about 50 to 65 starts on PET-MAD, where later ones have 112."], "first_starts_that_became_something_else_on_PET-MAD": {"Rh(C2H4)(CO)* + CO*": 3, "Rh(CO)2* + C2H4*": 2}, "formation_energy_eV": {"reaction": "Rh(solid) + 4 CH4(g) + 2 H2O(g) → Rh(C2H4)(CO)2* + 8 H2(g)", "rev-vdW-DF2": 3.63, "r²SCAN+rVV10": 4.12, "optB88-vdW": 3.42, "RPBE": 4.9, "range": "1.48 eV, 37% of their mean size (0.70 eV without RPBE)", "signs": "agree"}, "in_rev-vdW-DF2": {"bonded": "Rh to 2 Al and 2 Rh; C to 1 Rh (×2)", "bonds_to_the_slab_Å": {"Rh1–Al(s)": [2.43, 2.52], "Rh1–Rh(s)": [2.81, 2.81], "C8–Rh(s)": [2.05], "C10–Rh(s)": [2.05]}, "own_bonds_Å": {"Rh1–C2": 2.28, "Rh1–C5": 2.3, "C2–C5": 1.38, "Rh1–C8": 2.05, "C8–O9": 1.18, "Rh1–C10": 2.05, "C10–O11": 1.18}, "bader_charge_e": -0.96, "bader_charges_e": {"Rh1": -0.39, "C2": -0.09, "C5": -0.08, "C8": 0.8, "O9": -1.11, "C10": 0.8, "O11": -1.11}, "work_function_eV": {"clean": 5.05, "with_it": 4.99}, "d_band_centre_of_the_bonded_atoms_when_clean_eV": -1.61, "largest_move_of_a_slab_atom_Å": 0.15, "wavenumbers_cm-1": "39 45 56 85 104 119 172 183 218 255 279 337 368 385 388 429 440 496 581 815 939 950 970 1196 1257 1425 1519 1797 1828 3035 3062 3116 3154", "poses_and_their_eV_above_it_on_the_structures_mesh": [["Rh to 2 Al and 2 Rh; C to 1 Rh (×2)", 0.0], ["Rh to 2 Al and 2 Rh; C to 1 Rh (×2)", 0.02], ["Rh to 1 Al and 2 Rh; C to 1 Rh (×2)", 0.14]], "structure_Å": "Rh1 0.00 0.00 1.80; C2 -0.27 -0.37 4.03; H3 0.73 -0.57 4.42; H4 -0.78 0.51 4.42; C5 -0.97 -1.37 3.37; H6 -2.05 -1.29 3.22; H7 -0.54 -2.36 3.22; C8 1.72 -1.09 2.01; O9 2.37 -1.50 2.91; C10 -1.60 1.27 2.01; O11 -2.20 1.75 2.91; Al(s) 0.95 1.35 -0.11; Al(s) -0.89 -1.26 -0.07; Rh(s) -1.68 1.29 -0.04; Rh(s) 1.78 -1.16 -0.04"}, "run_times": ["a search for a fragment's poses with the learned potential PET-MAD (75 atoms): 584 s on 16 vCPUs (AMD EPYC).", "relaxations with a learned potential, and not DFT (75 atoms): 27 s on one shared H100.", "rev-vdW-DF2 relaxation of a slab, 6 runs (64 to 75 atoms): 21 to 183 s each on 16 vCPUs (AMD EPYC, Intel Xeon).", "rev-vdW-DF2 single point on a slab, with a search for lower electronic states, 3 runs (64 to 75 atoms): 12 to 166 s each on 16 vCPUs (AMD EPYC).", "r²SCAN+rVV10 single point on a slab, with a search for lower electronic states, 2 runs (64 to 75 atoms): 72 to 135 s each on 16 vCPUs (AMD EPYC).", "optB88-vdW single point on a slab, with a search for lower electronic states, 2 runs (64 to 75 atoms): 21 to 42 s each on 16 vCPUs (AMD EPYC).", "RPBE single point on a slab, with a search for lower electronic states, 2 runs (64 to 75 atoms): 18 to 38 s each on 16 vCPUs (AMD EPYC, Intel Xeon).", "rev-vdW-DF2 force constants of an adsorbate by finite differences in the DFT code, 2 runs (75 atoms): 415 to 1,107 s each on 16 vCPUs (AMD EPYC, Intel Xeon)."]}